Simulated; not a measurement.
{"formula": "Hf6PtSn2", "space_group": "P-62m", "property": "optical response and colour of a metal", "method": {"name": "r²SCAN", "program": "dft", "known_error": "In our tests on 21 metals, its reflectance near 633 nm missed the measured one by 4 percentage points in the median, but by 19 to 28 in copper, TiN and AuAl₂, and in an earlier test by 38 in VN."}, "notes": ["The spectrum is that of independent particles, without local fields or spin–orbit coupling. The free electrons' damping isn't calculated, but taken as 0.1 eV. The transitions between bands are smeared by 0.1 eV, and their lifetimes, which would smooth peaks and dips, are left out.", "A reflectance is a flat surface's at normal incidence, and the colour is that of its mirror reflection in daylight. They and ε are means over polarisations. The film is free-standing and has that mean ε, and the sunlight is AM1.5G. The sphere is far smaller than the wavelength, and a value for a range is a mean over photon energy.", "The lowest plasmon is taken as the first energy at which ε₁ rises through zero with an ε₂ under 2, or under 5 if that zero is sharp. The strongest peak of energy loss can lie far higher. Over 8 eV ε₁ often grazes zero, so the plasmon can be many eV wide, and another zero could have counted. Its energy hasn't been tested against measurement."], "structure": {"cell": {"a": 7.927, "c": 3.517}, "sites": [["Hf", "3f", 0.3978, 0, 0], ["Hf", "3g", 0.7448, 0, 0.5], ["Pt", "1a", 0, 0, 0], ["Sn", "2d", "1/3", "2/3", 0.5]], "relaxed_in": "r²SCAN", "starting_structure": "a calculated one, made by putting other elements into a structure from the Materials Project or the Crystallography Open Database and relaxing it with the learned potential PET-OMat"}, "values": {"unscreened_plasma_energy_of_free_electrons_eV": 4.1, "least_unscreened_plasma_energy_over_polarisations_eV": 2.02, "polarisation_of_plasmon_and_onset": "along c", "lowest_plasmon_eV": 16.06, "interband_onset_eV": null, "reflectance_percent": {"450 nm": 49, "550 nm": 52, "633 nm": 56, "650 nm": 56}, "permittivity_at_633_nm": {"ε1": 0.19, "ε2": 22}, "interband_ε2": {"0.5 eV": 39, "0.75 eV": 28, "1 eV": 22, "1.25 eV": 20, "1.5 eV": 24, "2 eV": 21, "3 eV": 13, "5 eV": 10}, "colour_CIELAB": {"L*": 77, "a*": 2, "b*": 4, "C*": 4}, "sunlight_absorbed_by_an_opaque_piece_percent": 44, "daylight_through_a_10_nm_film_percent": 25, "width_of_hyperbolic_range_eV": 0.0, "absorption_of_a_small_sphere_in_water_um2_per_um3": {"400 to 700 nm": 15, "700 to 1350 nm": 4.9}, "mean_interband_ε2_from_800_to_2500_nm": 25}, "ground_state": {"method": "r²SCAN", "program": "dft", "energy_above_hull_meV_per_atom": 0, "magnetic_order": "none"}, "notes_on_the_results": {"notes": ["The free electrons' plasma energy is 4.10 eV (2.0 across c and 6.5 along c). The plasmon is given for light polarised along c, where the crystal conducts best. That polarisation's ε₁ first rises through zero at 1.51 eV, but with an ε₂ of 19 that is too damped to count as a plasmon. The lowest zero that is sharp, or has little loss, is the plasmon at 16.06 eV.", "Up to 8 eV, the mean ε₂ of the transitions between bands has a local peak of 26 at 1.6 eV. For light polarised along c, the ε₂ of the transitions between bands is already over 1 at 0.3 eV, the lowest energy that is looked at, so no onset is given. A clear window, in which it stays under 1 just above the plasmon, is looked for only where the plasmon lies under 5 eV.", "At 633 nm, by axis, ε is 3.1 + 24i across c and −5.6 + 19i along c. Depending on the polarisation, it reflects 55% across c and 59% along c, a contrast of 4 points.", "The absorption of a small sphere of it in water has no strong, clear peak between 0.5 and 5 eV, but rises to 44 μm² per μm³ by 5 eV. The sphere's plasmon needs ε₁ near −3.5 and a small ε₂.", "From 1.54 eV to 3.46 eV, ε₁ is negative for one polarisation and positive for another, and that is the widest of several such stretches. But to count as hyperbolic it has to be larger in size than ε₂ in both, and no such range is 0.05 eV wide. Within that stretch it comes nearest at 3.20 eV, where ε is 3.3 + 14i across c and −2.1 + 8.6i along c."]}, "run_times": {"this_property": ["r²SCAN single point with independent-particle optics (9 atoms, 432 k-points, 194 bands, k·p interpolation between the k-points): 2.1 min on 4 vCPUs (AMD EPYC)."]}}